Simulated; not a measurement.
{"formula": "Y2AgF7", "space_group": "R-3m", "property": "electronic permittivity and Born charges", "method": {"name": "HSE06 perturbation theory, with the ions held, on the structure from r²SCAN", "program": "dft", "known_error": "In our tests of HSE06 on 19 crystals without moments, the electronic permittivity was typically 2% from the measured one, and at worst 35% too low."}, "notes": ["The indices and the reflectance, at normal incidence, hold well below the gap and above the vibrations, and the polarisability is by Clausius and Mossotti's relation. A single permittivity is a mean over directions, and the single index and the reflectance follow from the mean electronic permittivity. The principal indices are listed lowest first, and the birefringence is their spread.", "Tensors have x along a and y in the plane of a and b, and a Born tensor is that of the atom at its site's listed position, with a row for each direction of the field. An element's sites are numbered in the structure's order.", "The structure's stability wasn't tested in HSE06.", "The remaining notes are on the crystal's structure and ground state.", "r²SCAN puts Cu's and Ag's filled d levels too high, so such a compound's gap is typically 1 to 2 eV too narrow, and can close."], "values": {"electronic_permittivity": 2.33, "refractive_index": 1.53, "principal_refractive_indices": [1.521, 1.521, 1.534], "birefringence": 0.012, "reflectance_below_the_gap": 0.043, "electronic_polarisability_Å3_per_formula_unit": 10.7, "electronic_permittivity_tensor": [[2.31, 0, 0], [0, 2.31, 0], [0, 0, 2.35]], "born_charges_e": [{"site": "Ag", "mean": 1.35, "tensor": [[1.4, 0, 0], [0, 1.4, 0], [0, 0, 1.25]]}, {"site": "Y", "mean": 3.76, "tensor": [[3.69, 0, 0], [0, 3.69, 0], [0, 0, 3.91]]}, {"site": "F1", "mean": -1.33, "tensor": [[-0.73, 0, 0], [0, -0.73, 0], [0, 0, -2.53]]}, {"site": "F2", "mean": -1.26, "tensor": [[-1.47, 0, 0], [0, -1.47, 0], [0, 0, -0.86]]}, {"site": "F3", "mean": -1.25, "tensor": [[-1.5, 0, 0], [0, -1.5, 0], [0, 0, -0.74]]}, {"site": "F4", "mean": -1.26, "tensor": [[-1.05, 0, 0], [0, -1.05, 0], [0, 0, -1.67]]}]}, "structure": {"cell": {"a": 3.937, "c": 32.615}, "sites": [["Ag", "3a", 0, 0, 0], ["Y", "6c", 0, 0, 0.4331], ["F", "3b", 0, 0, 0.5], ["F", "6c", 0, 0, 0.0848], ["F", "6c", 0, 0, 0.2194], ["F", "6c", 0, 0, 0.3672]], "relaxed_in": "r²SCAN", "starting_structure": "a calculated one, made by putting other elements into a structure from the Materials Project or the Crystallography Open Database and relaxing it with the learned potential PET-OMat"}, "ground_state": {"method": "r²SCAN", "program": "dft", "energy_above_hull_meV_per_atom": 64, "magnetic_order": "none"}, "run_times": {"this_property": ["HSE06 single point (10 atoms, 16 k-points): 8 s on 16 vCPUs (AMD EPYC).", "HSE06 DFPT permittivity and Born charges with their ground state (10 atoms, 16 k-points, further k-points of its own for the field's response): 18 s on 16 vCPUs (AMD EPYC).", "Together these used 6.9 vCPU-minutes."]}}